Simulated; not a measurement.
{"material": "amorphous Al₀.₉Ta₀.₁O₁.₆ on InP", "family": "amorphous insulators on silicon, germanium and other cubic channels", "design": {"channel": "InP", "host": "Al", "guest": "Ta", "share": 0.1, "nitrogen": 0}, "what": "band alignment of amorphous Al₀.₉Ta₀.₁O₁.₆ and InP(001), as the mean of 10 stacks", "method": "A stack is periodic, with two abrupt interfaces on InP(001), and has no native oxide, interlayer or hydrogen. No fixed charge is added. Both of the channel's faces end in In. The insulator has just enough extra anions to take the electrons of the faces' cut bonds. The insulator was melted and quenched between the faces by the learned potential PET-MAD, with every mass set to 25 u, under restraints that keep the channel whole, its back bonds free of anions, the anions apart and the film unpolarised. Then r²SCAN relaxed it for up to about eight steps at one k-point, with the channel's inner planes held, and lined up the two sides by the potentials at their atoms. The insulator's edges are medians over 6 cells of the glass alone, which PET-MAD quenched and r²SCAN relaxed. They are from PBE0 with 1/ε∞ of exact exchange, in one snapshot of PET-MAD's zero-point and 300 K vibrations. The channel's edges are HSE06's at r²SCAN's lattice, with the valence edge raised as spin–orbit coupling raises r²SCAN's. The code is our DFT code, but for the channel's lattice and spin–orbit shift and the glass's ε∞, which are VASP's. VASP is version 6.6.1, in our patched build r9 for the channel, and our patched build r10 for the permittivity. Stacks and cells of the glass are tested by their structures, with limits of our own, and those that fail are left out of the means. A stack fails if no chain of bonds leads through its insulator, if it holds a molecule of N₂, or if it partly crystallised. A cell of the glass fails for either of the last two reasons, and also counts as partly crystallised if neighbouring cations' bond-order vectors q₆ overlap by over 0.5 on average. One with a bond between two anions is also run in r²SCAN on 2×2×2 k-points, and fails unless it has a gap of at least 0.5 eV there. Any that fail several tests are counted under only one. The method's own check against measurements was made without these tests. In 4 of the 6 cells of the glass that count, the conduction edge passes over a different number of empty levels in the snapshot than at rest, so its shift with the vibrations is partly a change of level. PET-MAD gives forces in two ways, as the gradient of its energy and by a quicker direct prediction, which needn't agree with it. The glass alone was quenched with the gradient. The stacks, and the glasses in the method's own check against measurements, were quenched with the direct forces. On average, the middles of the stacks' films are 85% as dense as the glass. The optical permittivity is from r²SCAN in VASP.", "check_against_measurements": {"summary": "This method failed its check, against internal photoemission from one group on 12 channels and photoemission from seven groups on silicon. Between channels, a change in the insulator's conduction edge over the channel's valence edge was 0.68 eV off (root mean square), where 0.5 was allowed and predicting no change gives 0.70. A change of insulator was 0.69 eV off for electrons, against 0.64, and 0.87 for holes, against 0.92. Without silica, both were about twice as far off as predicting no change. Against internal photoemission, the conduction edges of insulators other than silica lay 0.5 eV too low on silicon, on average, and 0.5 eV too high on germanium. Barriers for holes were 0.7 eV too high on average, and Al₂O₃'s and HfO₂'s on silicon 0.9 to 2.3 eV too high. Nine of the alloy channels weren't compared, SiGe among them. The channel's gap, which the barrier for electrons subtracts, is unchecked, as are the density, the permittivity and the bonds.", "properties": {}}, "caveats": ["The potential feels no long-range field, and it sets where the ions near the interface end up, and so the interface's dipole. Melting eight pairs again in r²SCAN moved their mean barriers by up to 0.7 eV, and the standard errors leave that out.", "A stack has a gap if r²SCAN gives it over 0.3 eV at its one k-point. The others are averaged in, and the mean is unsound if they are the majority.", "By our own rule, a cell is partly crystallised if its cations' strongest Bragg peak is over half a perfect crystal's. Glassy ones have 0.15 to 0.4 of it, and some lie between.", "The hybrid's gaps of these glasses can miss those of real films by about 2 eV either way. Silica's is 9.9 eV against a measured 8.9 (Afanas'ev and Stesmans, 2000)."], "against_photoemission": "This very pair wasn't compared. In the check's Al₂O₃ on InP, the insulator's conduction edge over the channel's valence edge is within 0.1 eV of one group's measured value, and the barrier for holes is 1.08 eV above what follows from that group's gap of the insulator. This design may miss by another amount.", "percent_of_stacks_with_a_gap": 100.0, "channel_gap_ev": 1.329, "values": {"electron_barrier_ev": 2.876, "hole_barrier_ev": 2.947, "insulator_gap_ev": 7.153, "density_g_cm3": 3.754, "optical_permittivity": 2.881}, "standard_errors_of_sampling": {"electron_barrier_ev": 0.118, "hole_barrier_ev": 0.134, "insulator_gap_ev": 0.056, "density_g_cm3": 0.049, "optical_permittivity": 0.034}, "standard_deviation_between_stacks_ev": 0.347, "with_the_glass_edges_from": {"r2scan": {"electron_barrier_ev": 1.999, "hole_barrier_ev": 1.19}, "hse06": {"electron_barrier_ev": 2.298, "hole_barrier_ev": 2.027}, "dielectric_dependent_pbe0_at_rest": {"electron_barrier_ev": 2.939, "hole_barrier_ev": 3.064}}, "tests_of_the_structures": {"stacks": {"calculated": 10, "passed": 10}, "cells_of_the_glass": {"calculated": 6, "passed": 6}}, "definitions": "The barrier for holes is the channel's valence edge less the insulator's, and that for electrons is the insulator's conduction edge less the channel's. By our own rule, the glass's valence edge passes over one filled level for every 20 anions, which in oxides usually puts it 0.2 to 0.7 eV under the highest, and with nitrogen can put it further. Its conduction edge passes over up to as many empty levels that are spread over fewer than ten atoms.", "run_times": ["r²SCAN and HSE06 on the channel's crystal in our DFT code (8 atoms): 28 s on 16 vCPUs (AMD EPYC).", "melt and quench of the insulator on the channel with PET-MAD, 10 runs (266 atoms): 840 to 1,699 s each on 16 vCPUs (AMD EPYC, Intel Xeon).", "r²SCAN relaxation of the stack in our DFT code, 10 runs (266 atoms): 179 to 318 s each on 16 vCPUs (AMD EPYC, Intel Xeon).", "melt, quench and vibrations of the glass with PET-MAD, on its energy's gradient, 6 runs (120 atoms): 2,343 to 4,882 s each on 4 vCPUs (AMD EPYC, Intel Xeon).", "r²SCAN relaxation of the glass in our DFT code, 6 runs (120 atoms): 90 to 386 s each on 16 vCPUs (AMD EPYC, Intel Xeon).", "levels of the glass in our DFT code, once with HSE06 and twice with dielectric-dependent PBE0, 6 runs (120 atoms): 142 to 368 s each on 16 vCPUs (AMD EPYC)."]}